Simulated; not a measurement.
{"formula": "MgAlF5", "space_group": "Immm", "property": "orbital make-up of the electronic states", "method": {"name": "r²SCAN, with Löwdin's projections of the states", "program": "our DFT code", "known_error": "In our tests on 61 crystals, our DFT code and VASP agreed within 0.05 eV on a centre and 1 point on a share nine times in ten, but another choice of orbitals often changes a share by 10 to 60% of itself, and typically moves a centre by 0.1 eV, or by 0.3 for an early metal's d and 0.7 for a metal's p."}, "notes": ["Our DFT code projects the states on free atoms' orbitals, made orthogonal by Löwdin's method, and our own script averages over energy, so counts and shares are approximate.", "A shell's centre is the mean energy of the middle 80% of its filled states, over all its element's atoms, and its marks are the means around their 10% and 90% points. Its count includes its share of the bonds, so a formally empty shell has one too.", "What a shell has below the lowest energy that is counted, as in the 2s bands of N, O and F, is left out, so its count can be short.", "Energies are from the valence-band top, and states are counted down to −12 eV. A shell may have gaps between its marks, so its centre is a mean and needn't be a level. Weight in a distant band can pull a mark far out, and the centre too.", "The shares of the highest filled and the lowest empty state are means over any states that are degenerate with them. Those within 0.3 eV can differ, since a flatter band nearby can outweigh that state.", "The remaining notes are on the crystal's structure and ground state.", "The gap of a halide in r²SCAN is typically 25 to 35% too narrow, by our tests."], "caution": "Some of these results are doubtful; see the notes after them.", "values": {"filled_shells": {"Al 3p": {"electrons_per_atom": 0.5, "centre_eV": -3.54, "lower_mark_eV": -5.3, "upper_mark_eV": -1.7}, "F 2p": {"electrons_per_atom": 5.7, "centre_eV": -2.01, "lower_mark_eV": -4.2, "upper_mark_eV": -0.5}}, "shares_within_0.3_eV_of_the_valence_band_top_percent": {"F 2p": 100}, "shares_within_0.3_eV_of_the_conduction_band_bottom_percent": {"Al 3p": 2, "F 2p": 1, "the rest": 97}, "shares_of_the_highest_filled_state_percent": {"F 2p": 100}, "shares_of_the_lowest_empty_state_percent": {"the rest": 100}}, "structure": {"cell": {"a": 3.515, "b": 6.126, "c": 7.347}, "sites": [["Mg", "2a", 0, 0, 0], ["Al", "2c", 0.5, 0.5, 0], ["F", "2d", 0.5, 0, 0.5], ["F", "4h", 0, 0.2979, 0.5], ["F", "4i", 0, 0, 0.2575]], "relaxed_in": "r²SCAN", "starting_structure": "a calculated one, made by putting other elements into a structure from the Materials Project or the Crystallography Open Database and relaxing it with the learned potential PET-OMat"}, "ground_state": {"method": "r²SCAN", "program": "our DFT code", "energy_above_hull_meV_per_atom": 46, "magnetic_order": "none"}, "notes_on_the_results": {"notes": ["The rest of the states lies in shells that aren't named, such as most elements' outer s, or in no orbital, as between the atoms. At the conduction-band bottom it is so large that the named shells are a poor description. Most metals' empty p shells aren't projected on, so their neighbours' counts and shares take in part of that weight.", "The remaining notes are on the crystal's structure and ground state.", "Another structure of this formula, one built by analogy in space group C2/c, lies 9 meV per atom below the crystal."]}, "run_times": {"this_property": ["Our DFT code, r²SCAN single point with density of states (7 atoms, 8×8×8 k-mesh, 18×18×18 k-mesh for the density of states): 12 s on 16 vCPUs (AMD EPYC)."]}}